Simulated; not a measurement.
{"formula": "Ni2(SeO3)F2", "space_group": "Pnma", "property": "Bader charges", "method": {"name": "r²SCAN+U (U = 2.4 eV on Ni), with Bader's analysis of the density", "program": "our DFT code", "known_error": "In our tests on over 100 crystals, our DFT code's and VASP's mean charges of an element differed by 0.01 e in the median, and by about 0.3 e at most, in perchlorates, where our DFT code's match a calculation with all the electrons."}, "notes": ["A Bader charge is not an oxidation state: in a salt it's usually smaller, and in an alloy it also counts how the atoms share the space.", "Our own script averages the atoms' charges, and gives any maximum of the density on a bond between two like atoms of a non-metal or metalloid to those atoms.", "The remaining notes are on the crystal's structure and ground state.", "In our tests on oxides of divalent Mn or Ni, the gap in r²SCAN with a U was mostly too narrow, by up to 1.8 eV.", "r²SCAN+U can choose the wrong magnetic order, or give one to a crystal that really has none."], "values": {"mean_charges_e": {"Ni": 1.45, "Se": 2.12, "O": -1.16, "F": -0.77}, "mean_basin_volumes_Å3": {"Ni": 9.0, "Se": 13.8, "O": 12.6, "F": 11.8}}, "structure": {"cell": {"a": 7.166, "b": 9.926, "c": 5.24}, "sites": [["Ni", "8d", 0.0891, 0.0626, 0.2484], ["Se", "4c", 0.3158, 0.25, 0.6501], ["O", "4c", 0.1651, 0.25, 0.3906], ["O", "8d", 0.0371, 0.6203, 0.0781], ["F", "8d", 0.1607, 0.5462, 0.5702]], "relaxed_in": "r²SCAN+U (U = 2.4 eV on Ni)", "starting_structure": "a guess, made by putting other elements into another crystal's structure, and relaxing or resizing it with learned potentials"}, "ground_state": {"method": "r²SCAN+U", "program": "our DFT code", "energy_above_hull_meV_per_atom": 0, "magnetic_order": "antiferromagnetic"}, "run_times": {"this_property": ["Our DFT code, r²SCAN+U single point with Bader charges (32 atoms, 108 k-points, spin-polarised): 2.6 min on 16 vCPUs (Intel Xeon)."]}}